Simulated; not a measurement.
{"property": "migration barrier, by several methods", "host": "Ga2O3", "host_structure": "β-phase", "defect": "interstitial As", "charge": 3, "unpaired_electrons": 0, "definition": "The highest point of the lowest path that was found on which the guest can travel without end in at least one direction, counted from the defect's lowest form (a form is a relaxed local minimum), at a fixed charge and spin. As for diffusion in equilibrium, the path needn't pass through that form, though a guest that starts there has to get out of it first. The guest may take a host atom's site while that atom stays beside it (within 3.3 Å for the lowest form, unless the path has a lower one, and about 4.5 Å on the way, or 0.3 Å more in the larger cell). It leaves out the energy to form the defect, and any trapping at others. That path is r²SCAN's, for travel along [0 1 0]. A rough first look in r²SCAN tried the charges +5, +3, +1 and −1. This one was taken as the lowest of those over part of the gap. It needn't be the stable one at a given Fermi level.", "in_every_method": "The structures are r²SCAN's, in fixed supercells on the host's r²SCAN lattice, and the other methods' values are at those. A method shares the doubts of those that it builds on. There is no zero-point, thermal or spin–orbit term, and the two functionals have no added dispersion term. The values are for supercells with no spin polarisation, and a state with opposite moments on two parts of the defect can be lower. A charged cell has a uniform background, and no correction, which would nearly cancel in a barrier.", "check_against_measurements": "The only measured barriers of interstitials in oxides were of H, Li and He in TiO₂, SnO₂ and In₂O₃. The methods agreed far better with each other than with those. The search can miss a lower form or path, which no later method would mend, and a measured barrier can include trapping or be along a harder direction.", "methods": [{"method": "r²SCAN", "program": "dft", "how": "Plane-wave PAW DFT, on the host's r²SCAN lattice, with the supercell fixed and all atoms free. Forms were relaxed from many starts and joined by climbing-image elastic bands, in r²SCAN at 420 eV, in 90 sites with one mean-value k-point. The search then went on from its low forms and hops in 240 sites with one mean-value k-point. In all it took 218 relaxations and 197 bands in r²SCAN. r²SCAN's barrier is from single points on the deciding structures, at 520 eV with 2×2×2 k-points. Those runs were made earlier, and aren't among the times below.", "known_error": "It missed 5 measured barriers in oxides by 0.42 eV on average (at worst 1.16 too low).", "barrier_eV": 0.72}, {"method": "HSE06", "program": "dft", "how": "r²SCAN's value, plus the change from r²SCAN to HSE06 in self-consistent single points, in 90 sites at 520 eV with one mean-value k-point.", "known_error": "It missed 5 measured barriers in oxides by 0.44 eV on average (at worst 1.17 too low).", "barrier_eV": 0.82}, {"method": "RPA+ on r²SCAN's orbitals", "program": "dft", "how": "r²SCAN's value, plus the change from r²SCAN to exact exchange with random-phase correlation and a local short-range correction, evaluated once on r²SCAN's orbitals. That is for the whole cell of 90 sites at 500 eV, without the cores' correlation, at the one k-point (½, ½, 0).", "known_error": "It missed 5 measured barriers in oxides by 0.47 eV on average (at worst 1.16 too low). Another k-point moved its change by up to 0.24 eV in a test with a small gap, and by 0.03 or less in four others.", "barrier_eV": 0.76, "each_run_with_its_scf": ["21.6 minutes on 32 vCPUs, with 24 GiB", "21.8 minutes on 32 vCPUs, with 24 GiB"]}, {"method": "RPA+ on HSE06's orbitals", "program": "dft", "how": "HSE06's value, plus the change from HSE06 to exact exchange with random-phase correlation and a local short-range correction, evaluated once on HSE06's orbitals. That is for the whole cell of 90 sites at 500 eV, without the cores' correlation, at the one k-point (½, ½, 0).", "known_error": "It missed 5 measured barriers in oxides by 0.47 eV on average (at worst 1.16 too low). Other k-points moved its change by up to 0.05 eV in five hops in Si and Ge.", "barrier_eV": 0.78, "each_run_with_its_scf": ["32.2 minutes on 32 vCPUs, with 35 GiB", "27.6 minutes on 32 vCPUs, with 35 GiB"]}, {"method": "CCSD(T) embedded in RPA+", "program": "dft", "how": "The value in RPA+ on HSE06's orbitals, plus the change when coupled cluster with singles, doubles and perturbative triples replaces it for a region around the defect, in the same cell and at the same k-point. It keeps about 8 to 11 virtual natural orbitals for each occupied one, with an MP2 correction for more. The rest of the crystal stays in RPA+.", "known_error": "It missed 5 measured barriers in oxides by 0.46 eV on average (at worst 1.13 too low). A larger region or more virtual orbitals moved it by up to 0.03 eV in five simple closed-shell hops.", "why_null": "It wasn't run, since a region of whole shells, with all the nearest neighbours of the atoms that change, would have over about 48 occupied orbitals, the limit that was set for these machines' memory.", "barrier_eV": null}], "structures": {"about": "r²SCAN's places in the smaller cell, in Å, of the atoms near the change, at the minimum and then at the saddle, where like atoms are paired by nearness. The saddle needn't lie beside the minimum, so the arrows needn't show a single hop, and an atom's periodic image may be nearer to the guest than the place that is shown.", "unit_cell_ang": [[12.255, 0.0, 0.0], [0.0, 3.039, 0.0], [-1.386, 0.0, 5.64]], "supercell_ang": [[0.0, -9.117, 0.0], [7.513, -4.558, -5.64], [10.869, 0.0, 5.64]], "atoms": ["As 0.00 0.00 0.00 → -0.30 0.85 -2.80", "Ga -1.76 0.00 1.56 → -0.60 0.04 0.62", "Ga 1.12 1.56 -2.40 → 1.57 1.49 -0.93", "O 0.38 1.48 -4.03 → 0.28 1.51 -4.27", "O 1.62 0.00 0.69 → 1.43 0.15 0.79", "O -0.19 -1.46 -1.01 → -0.39 -1.45 -0.92", "O -0.19 1.46 -1.01 → -0.33 1.57 -0.67", "O 1.99 3.09 -1.96 → 1.99 2.96 -1.96", "O -1.98 0.00 -2.67 → -1.94 0.06 -2.93", "O 1.97 0.00 -1.95 → 2.07 -0.04 -1.87", "O -1.03 1.68 1.88 → -0.98 1.53 1.74", "O -1.03 -1.69 1.89 → -0.87 -1.50 1.66", "O -3.29 0.00 2.69 → -3.28 0.01 2.83", "O -2.73 0.00 -0.10 → -2.49 0.04 -0.24", "O 3.73 1.55 -0.22 → 3.57 1.52 -0.21", "O 1.34 3.01 0.83 → 1.44 2.94 0.79", "O -1.90 3.02 -2.73 → -1.76 2.76 -2.73", "Ga 2.50 1.61 1.15 → 2.58 1.55 1.38", "Ga -4.30 0.00 1.02 → -3.85 0.00 1.11", "O 0.38 -1.49 -4.03 → 0.51 -1.43 -3.96", "Ga -2.40 1.53 -1.62 → -2.59 1.61 -1.38", "Ga 1.12 -1.56 -2.40 → 1.03 -1.54 -2.17", "Ga 3.88 3.02 -1.58 → 3.91 3.07 -1.67", "Ga -0.35 -1.57 3.61 → -0.41 -1.52 3.45", "Ga -0.34 1.57 3.61 → -0.46 1.53 3.49", "Ga 0.83 0.00 -5.21 → 0.91 -0.03 -5.34", "Ga 3.89 0.00 -1.60 → 3.97 -0.07 -1.65", "Ga -0.57 3.08 0.58 → -0.58 3.05 0.62", "Ga 0.91 4.56 -2.19 → 0.95 4.46 -2.21", "Ga -0.57 -3.08 0.59 → -0.52 -3.02 0.50", "O 4.17 1.53 -2.76 → 4.29 1.51 -2.75", "Ga -2.36 0.00 -4.50 → -2.52 -0.05 -4.76", "O 0.58 0.00 3.64 → 0.55 0.02 3.72", "O 2.60 2.91 -4.82 → 2.72 3.02 -4.83", "Ga 0.71 3.00 -5.18 → 0.85 3.10 -5.25", "Ga -2.40 -1.53 -1.61 → -2.28 -1.58 -1.53", "Ga 2.50 -1.61 1.15 → 2.35 -1.48 1.08"]}, "run_times": ["r²SCAN single point, in the DFT code, 2 runs (91 atoms): 9 to 10 s each on 16 vCPUs (AMD EPYC).", "HSE06 single point, in the DFT code, 2 runs (91 atoms): 46 to 52 s each on 16 vCPUs (AMD EPYC).", "RPA+ single point on r²SCAN's orbitals, in the DFT code, 2 runs (91 atoms): 1,299 to 1,309 s each on 32 vCPUs (AMD EPYC).", "RPA+ single point on HSE06's orbitals, in the DFT code, 2 runs (91 atoms): 1,657 to 1,933 s each on 32 vCPUs (AMD EPYC)."]}